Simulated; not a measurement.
{"formula": "MgZnSe2", "space_group": "Pmc2_1", "property": "point defect", "of": {"defect": "Li on Zn's site"}, "method": {"name": "r²SCAN+rVV10 supercell at one k-point, searched from several starting structures in PBEsol, corrected for its size, and set against HSE06's band edges", "program": "VASP 6.6.1, with our DFT code for the band edges and the permittivity, and pydefect 0.10.1 for the correction", "known_error": "Twenty-four acceptors' levels were 0.26 eV from measured ones on average, and mostly too deep, and localised holes were up to 0.8 eV too deep; formation energies were 0.5 eV off for Schottky and Frenkel pairs, nearly all in halides, and a like calculation of neutral oxygen vacancies was 0.8 eV off."}, "notes": ["Charges from +1 to −1 were calculated, in a supercell of 48 atoms whose images lie 9.8 Å apart. There, at one mean-value k-point, away from Γ, VASP relaxed ten defect structures with PBEsol, and then, with r²SCAN+rVV10, the best at each charge that the defect held. A relaxation stops, often at its first step in the second functional, once it is predicted to gain under 4 meV more in the first or 8 meV in the second, and that gain is counted. One that runs out of steps may have up to 50 meV left. The size correction (after Kumagai and Oba) uses a static permittivity of 7.6 to 8.1 by axis.", "The remaining notes are on the crystal's structure and ground state.", "The gap in r²SCAN+rVV10 is typically 20 to 30% too narrow, by our tests."], "caution": "Some of these results are doubtful; see the notes after them.", "values": {"host_band_gap_eV": 3.0, "stable_charges": [0, -1], "further_charges_may_be_stable": true, "transition_levels": [{"charges": "0/-1", "above_valence_band_eV": 0.57, "below_conduction_band_eV": 2.43, "kind": "hole localised at the defect"}], "formation_energy_with_fermi_level_at_valence_band_top_eV": {"+1": 1.48, "0": 1.0, "-1": 1.57}, "formation_energy_with_fermi_level_in_mid_gap_eV": 0.07, "growth_for_these_energies": {"favours_the_defect": "most", "chemical_potentials_from_elements_at_0_K_eV": {"Li": -2.1, "Zn": -1.59}, "in_equilibrium_with": ["the phases into which the crystal would decompose, in its place", "solid MgSe from the Materials Project", "solid ZnSe from the Materials Project", "solid Li₂Se from the Materials Project", "solid MgSe₂ from the Materials Project"]}, "unpaired_electrons": {"0": 1, "-1": 0}, "capture_of_a_carrier": {"charge_before": 0, "captures": "electron", "zero_phonon_line_eV": 2.43, "relaxation_energy_eV": 0.45, "mean_phonon_energy_meV": 28, "huang_rhys_factor": 16.2, "classical_barrier_to_nonradiative_capture_eV": 2.15, "emission_peak_if_radiative_eV": 1.98, "emission_width_at_300_K_eV": 0.38}}, "structure": {"cell": {"a": 4.081, "b": 7.11, "c": 6.685}, "sites": [["Mg", "2a", 0, 0.1706, 0], ["Zn", "2b", 0.5, 0.3363, 0.4994], ["Se", "2a", 0, 0.1738, 0.3841], ["Se", "2b", 0.5, 0.3436, 0.8662]], "relaxed_in": "r²SCAN+rVV10", "starting_structure": "a calculated one from the Alexandria database"}, "ground_state": {"method": "r²SCAN+rVV10", "program": "our DFT code", "energy_above_hull_meV_per_atom": 27, "magnetic_order": "none"}, "notes_on_the_results": {"notes": ["Aligned by the mean electrostatic potential, HSE06's valence-band top lies 0.33 eV below r²SCAN+rVV10's, and its conduction-band bottom 0.18 eV above r²SCAN+rVV10's, whose gap is 2.49 eV with the supercell's settings. Unless it is said below, a deep level stays put while those edges move, so its depth changes by that edge's shift.", "At the level (0/−1) the hole is localised on a single Se (one with 1 Li, 2 Mg and 1 Zn neighbours). Its energy is taken from the orbital that it empties, in the distorted cell with that orbital filled, since r²SCAN would spread it out, and moves with the valence-band top from r²SCAN to HSE06. It isn't known whether the defect can turn positive, since no starting structure put a second hole into the first one's distortion.", "At a charge of −1, it has 4 Se at 2.50 Å, where Zn had 4 Se at 2.46 Å. At a charge of 0 the defect has the localised hole. 57% of its orbital is on one Se, with 10% on another Se nearby. The first Se's bond to Zn, of 2.42 Å, lengthens by 0.05 Å, its 2 bonds to Mg, of 2.52 Å, lengthen by 0.09 Å, and its bond to Li, of 2.51 Å, lengthens by 0.44 Å. The Se moves 0.27 Å relative to those neighbours.", "At a charge of +1 it or the atoms near it can rearrange, but the best such structure that was found misses being stable by 0.48 eV where it comes nearest: it has 4 Se at 2.37 to 2.71 Å, where Zn had 4 Se at 2.46 Å, and lies 0.7 Å off the site, and one Se atom has moved 1.2 Å towards the defect's site, and two Se have formed a bond of 2.46 Å.", "These energies put the crystal 27 meV per atom above its competing phases of other formulas, which is within the functional's error, so it is taken as level with them, which narrows the chemical potentials' range or fixes them.", "At a charge of 0 the defect can capture an electron from the conduction-band bottom, which frees 2.43 eV. The atoms then move, by 3.2 amu^½ Å in mass-weighted distance, and give 0.45 eV to phonons, so the emission peaks at 1.98 eV. Of that relaxation, 0.10 eV is the correction for the cell's size, mostly for the ions' polarisation beyond it. The motion and its forces are only those within the cell. By the forces that set off that motion, the phonons' mean energy is 28 meV, and so the Huang–Rhys factor is 16. That makes the band 0.27 eV wide at half its height in the cold, and 0.38 eV at 300 K. The two states' parabolas cross 2.1 eV up, which is the classical barrier to capture without light. Any error in HSE06's gap passes into these energies. Stiff modes rule the phonons' mean energy, so the Huang–Rhys factor is a lower bound. In our tests in GaN, this method's emission peaks were 0.15 to 0.9 eV too low.", "With the Fermi level less than 1.43 eV below the conduction-band bottom its energy is below zero, so it would form until it had pushed the Fermi level back.", "Only the nearest neighbours are listed, so longer bonds may be left out. HSE06 often makes so wide a gap too narrow, by a few tenths of an eV or, in the widest, by over 2 eV, so levels may lie further from one edge or both than is given, and one just inside the true gap may be missed. The edges' error also passes into the formation energies of charged states, and of those with a shallow or localised carrier.", "Another form of this crystal is 3 meV per atom lower, so this one may be unstable to a distortion that this supercell can't hold."]}, "run_times": {"this_property": ["Our DFT code, r²SCAN single point, 2 runs (8 atoms): 7 s (54 k-points) and 10 s (192 k-points) on 4 vCPUs (AMD EPYC).", "Our DFT code, r²SCAN single point with band energies, 2 runs (8 atoms, 54 k-points): 8 s (bands at 4 k-points) and 16 s (bands at 78 k-points) on 4 vCPUs (AMD EPYC).", "Our DFT code, HSE06 single point (8 atoms, 54 k-points): 43 s on 16 vCPUs (Intel Xeon).", "Our DFT code, r²SCAN single point with band energies (8 atoms, 108 k-points, bands at 4 k-points): 7 s on 4 vCPUs (AMD EPYC).", "Our DFT code, r²SCAN DFPT Γ-point phonons, permittivity and Born charges with their ground state (8 atoms, 90 k-points, further k-points of its own for the field's response): 95 s on 16 vCPUs (Intel Xeon).", "pydefect, finite-size charge corrections, 16 runs: 2 to 3 s each on 4 vCPUs (AMD EPYC), summing to 39 s.", "Its runs, timed or not, include those on the perfect crystal, and any on an element, but not those behind its hull of competing phases."]}}